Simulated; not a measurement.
{"material": "amorphous SiO₂/largely crystalline HfO₂ with an oxide layer of 50% Ag and 50% Lu, at 10.9×10¹⁴ cations/cm²", "family": "thinner and thicker dipole layers between amorphous silica and largely crystalline hafnia", "design": {"dopant": "Lu", "codopant": "Ag", "share": 50, "cations": 12}, "added_cations_1e14_per_cm2": {"Ag": 5.44, "Lu": 5.44}, "method": "Learned potentials made this structure. NEP89 quenched the two films, and PET-MAD relaxed them, and then, with every mass set to 25 u, melted the middle of the stack at 5000 K, held it at 3200 K for 4.5 ps, cooled it to 1400 K in 9 ps and then to 100 K, and relaxed it. r²SCAN at 500 eV (PAW, Γ point, dipole correction) then relaxed it for up to 12 steps, towards 0.12 eV/Å. Atoms tagged 0 stayed where the potentials put them, and those tagged 2 moved as one body. The undoped stacks' and crystalline oxides' values were calculated beforehand in the DFT code, with the same PAW files. A threshold shift is the vacuum step of a blank, which is the same stack with a layer of HfO₂, less this stack's. The blank's layer has as many cations as this one. What HSE06 adds to the blank is taken from a blank with eight. No cell was tested for whether bonds still join the silica to the hafnia.", "check_against_measurements": "At this dose the method failed its check. With La, Al and Y, mean shifts from the blank were 0.37 V off, where predicting no shift gives 0.29, though the three came out in the measured order. From the stack with no layer, which wasn't the check's zero, they were 0.20 V off. The measured values were interpolated or scaled from other doses, and the other elements and quantities are unchecked at this one. No measured shift was compared for Ag. No measured shift was compared for Lu.", "limits": "There is no silicon channel, gate metal or fixed charge, and the layer was put at the interface by hand. The potentials have no explicit long-range electrostatics. PET-MAD's energies favour large dipoles more than r²SCAN's do, so it probably exaggerates differences between layers. The slab's free faces can set its gap. The melt's height is fixed by an assumed volume for each oxide, which the added thickness mostly repeats.", "note": "This is one small glass. Its step scatters from glass to glass by 0.6 to 1.2 V, depending on the layer, so only the mean of many is a prediction. A state's shares are as the DFT code divides it among the atoms, and another division would give other shares.", "zero_of_the_shifts": "The blank only adds HfO₂ to HfO₂, which should shift nothing, yet its vacuum step lies 0.41 ± 0.05 V from that of the stack with no layer, for an unknown cause. So the zero of these shifts is unsure by about that much, and those from the blank were mostly more negative than the measured ones.", "threshold_shift_of_all_cells_V": {"mean": -1.001, "standard_error": 0.092, "cells": 122, "mean_from_the_stack_with_no_layer": -0.573}, "r2SCAN": {"vacuum_step_hafnia_less_silica_eV": -0.528, "slab_gap_eV": 2.16, "highest_filled_state_shares": {"O": 0.48, "Si": 0.0, "Hf": 0.03, "Ag": 0.47, "Lu": 0.01}, "lowest_empty_state_shares": {"O": 0.45, "Si": 0.04, "Hf": 0.01, "Ag": 0.47, "Lu": 0.03}, "threshold_shift_V": -1.227, "largest_force_left_eV_per_angstrom": 0.072, "dopants": {"Ag": {"effective_coordination_number": 3.53, "oxygen_bond_angstrom": 2.333, "share_of_its_oxygens_on_Si": 0.56, "share_of_its_oxygens_on_Hf": 0.5}, "Lu": {"effective_coordination_number": 5.5, "oxygen_bond_angstrom": 2.204, "share_of_its_oxygens_on_Si": 0.58, "share_of_its_oxygens_on_Hf": 0.58}}, "Si_O_Si_bridges": 40, "oxygens_on_one_Si": 16, "O_O_bonds": 0}, "structure_from_the_learned_potentials": {"cell_angstrom": [10.5, 10.5, 30.0], "elements": "O Si O Si O O O O O O Si O Si O O O O Si O Si O O O Si O O Si O O O O Si Si Si O O Si O Si O O O O O O O Si Si Si O Si O Si Si O Si O O O O Si O Si Si O O O O O O Si O O Hf O O Hf Hf Hf Hf O Hf O O Hf O Hf Hf Hf Hf O Hf O O O Hf O O Hf Hf O O O O O O O O O O O Hf Hf O O O O O Hf O Hf Hf O Hf Hf O O O Hf O O O O O O O Hf O O O O O O O O O O O Ag Ag O Ag Ag O Lu O Lu O Ag Lu O O Lu O Lu Lu O Ag", "tags": "011100111010010010100100011001100000111000110001110100000111101111111011211212222112122221111221122112222122121211212221211211122221121111121211111111111111111111111111", "positions_angstrom": [[3.092, 1.121, 7.65], [0.492, 9.601, 10.515], [5.182, 5.78, 10.026], [8.023, 10.302, 10.58], [2.183, 6.984, 5.859], [3.866, 6.94, 7.9], [1.98, 2.408, 9.463], [10.483, 8.11, 10.13], [7.07, 0.874, 17.171], [9.058, 6.115, 8.568], [6.044, 0.877, 15.884], [5.565, 9.463, 7.492], [1.804, 0.98, 8.616], [0.04, 5.616, 10.52], [3.583, 2.873, 5.836], [0.832, 9.074, 6.498], [1.684, 9.381, 14.694], [8.568, 6.41, 7.058], [1.693, 10.189, 9.578], [7.041, 9.083, 8.054], [3.903, 4.361, 8.133], [7.408, 4.937, 16.809], [1.005, 6.893, 8.171], [4.42, 4.039, 6.619], [9.868, 6.897, 6.169], [7.683, 9.849, 12.068], [5.968, 8.529, 15.697], [9.535, 0.22, 5.49], [8.294, 2.97, 8.119], [4.393, 8.382, 15.702], [3.48, 3.715, 15.489], [8.001, 0.454, 6.022], [0.483, 0.132, 6.224], [3.167, 1.306, 6.045], [6.786, 10.088, 5.284], [8.024, 4.979, 6.435], [10.342, 4.281, 11.37], [4.065, 3.45, 10.943], [5.443, 4.411, 10.912], [7.524, 7.674, 7.3], [7.779, 2.079, 5.844], [0.487, 0.898, 7.671], [7.28, 9.148, 9.642], [9.275, 3.29, 10.629], [7.997, 10.326, 7.552], [5.934, 3.531, 6.826], [3.774, 6.914, 6.255], [7.984, 2.802, 9.737], [2.512, 3.667, 10.371], [1.136, 9.758, 12.002], [7.532, 3.424, 6.768], [9.646, 5.843, 15.35], [3.947, 5.738, 9.006], [5.308, 9.598, 5.895], [4.627, 8.132, 5.544], [0.841, 7.464, 6.647], [4.285, 0.281, 5.478], [7.534, 1.298, 10.134], [2.454, 6.171, 14.999], [9.64, 10.463, 10.37], [0.581, 9.56, 13.508], [4.343, 5.45, 5.791], [10.395, 6.691, 9.349], [2.193, 4.684, 15.569], [6.693, 3.69, 10.188], [9.777, 4.697, 12.844], [1.351, 3.673, 11.538], [2.621, 5.264, 9.895], [9.907, 0.098, 13.97], [1.712, 0.873, 5.413], [9.946, 4.493, 14.46], [5.762, 4.854, 12.427], [3.672, 3.015, 22.709], [6.428, 8.322, 19.36], [9.784, 1.607, 17.446], [8.872, 8.262, 24.663], [1.332, 8.216, 19.317], [10.169, 3.01, 24.292], [2.258, 8.263, 23.191], [4.921, 3.011, 24.293], [6.393, 10.011, 22.901], [0.823, 1.505, 18.834], [0.029, 9.963, 18.858], [8.921, 6.51, 22.706], [9.262, 10.038, 20.658], [8.872, 1.264, 24.663], [10.169, 6.51, 24.291], [10.17, 10.01, 24.292], [7.506, 1.261, 23.188], [1.496, 4.826, 19.165], [2.507, 8.288, 21.047], [6.44, 1.176, 19.399], [8.221, 4.833, 20.964], [8.921, 10.01, 22.706], [3.623, 8.264, 24.667], [8.063, 6.767, 16.655], [1.436, 8.142, 17.24], [3.623, 4.767, 24.668], [2.257, 4.764, 23.192], [4.044, 6.48, 20.607], [5.052, 8.277, 20.902], [0.813, 4.761, 24.714], [3.623, 1.264, 24.666], [8.873, 4.762, 24.664], [1.144, 6.513, 22.903], [1.924, 1.144, 17.071], [8.923, 3.011, 22.705], [6.066, 8.26, 24.712], [2.532, 1.197, 21.015], [6.394, 3.01, 22.903], [10.472, 3.45, 19.318], [4.92, 10.01, 24.293], [3.867, 2.889, 20.59], [4.909, 4.643, 20.65], [6.065, 1.26, 24.714], [7.734, 8.223, 21.031], [1.144, 3.011, 22.904], [1.144, 10.013, 22.903], [7.507, 4.761, 23.188], [5.306, 10.0, 19.035], [2.256, 1.262, 23.192], [9.04, 6.665, 20.528], [5.308, 6.741, 18.935], [7.506, 8.261, 23.188], [3.835, 10.015, 20.585], [2.684, 6.55, 19.097], [6.5, 9.99, 15.052], [3.672, 10.012, 22.708], [4.92, 6.51, 24.292], [6.393, 6.51, 22.901], [3.672, 6.514, 22.708], [8.166, 7.072, 18.695], [7.888, 10.008, 19.176], [0.815, 8.261, 24.716], [0.138, 6.281, 19.357], [5.082, 1.248, 20.913], [8.943, 2.955, 20.563], [2.369, 4.709, 21.011], [10.309, 8.317, 20.783], [0.815, 1.26, 24.716], [9.017, 3.267, 14.898], [6.065, 4.76, 24.714], [2.47, 2.908, 19.007], [10.252, 1.293, 20.611], [1.774, 4.696, 17.132], [7.732, 2.774, 18.989], [10.251, 8.129, 13.501], [6.374, 2.291, 15.238], [4.649, 6.216, 14.067], [0.458, 1.57, 15.31], [2.68, 9.765, 18.912], [4.556, 3.365, 13.662], [7.339, 3.736, 13.449], [0.986, 4.002, 14.701], [8.025, 2.907, 16.774], [9.237, 8.423, 16.08], [0.689, 7.471, 15.404], [5.024, 2.515, 18.716], [6.193, 4.673, 18.7], [8.343, 9.082, 13.837], [4.501, 0.692, 16.286], [6.884, 7.446, 14.868], [3.583, 2.452, 17.182], [7.748, 1.25, 21.071], [2.816, 9.702, 16.653], [8.974, 10.124, 17.364], [6.678, 8.374, 17.153], [3.977, 6.511, 17.095]]}, "structure_after_r2SCAN": {"cell_angstrom": [10.5, 10.5, 30.0], "elements": "O Si O Si O O O O O O Si O Si O O O O Si O Si O O O Si O O Si O O O O Si Si Si O O Si O Si O O O O O O O Si Si Si O Si O Si Si O Si O O O O Si O Si Si O O O O O O Si O O Hf O O Hf Hf Hf Hf O Hf O O Hf O Hf Hf Hf Hf O Hf O O O Hf O O Hf Hf O O O O O O O O O O O Hf Hf O O O O O Hf O Hf Hf O Hf Hf O O O Hf O O O O O O O Hf O O O O O O O O O O O Ag Ag O Ag Ag O Lu O Lu O Ag Lu O O Lu O Lu Lu O Ag", "tags": "011100111010010010100100011001100000111000110001110100000111101111111011211212222112122221111221122112222122121211212221211211122221121111121211111111111111111111111111", "positions_angstrom": [[3.092, 1.121, 7.65], [0.442, 9.591, 10.504], [5.192, 5.755, 10.01], [7.995, 10.274, 10.587], [2.183, 6.984, 5.859], [3.866, 6.94, 7.9], [1.99, 2.414, 9.435], [10.459, 8.096, 10.102], [6.93, 0.246, 16.885], [9.058, 6.115, 8.568], [5.893, 0.259, 15.607], [5.565, 9.463, 7.492], [1.804, 0.98, 8.616], [0.032, 5.579, 10.512], [3.583, 2.873, 5.836], [0.832, 9.074, 6.498], [1.572, 8.887, 14.572], [8.568, 6.41, 7.058], [1.671, 10.21, 9.611], [7.041, 9.083, 8.054], [3.903, 4.361, 8.133], [7.295, 4.304, 16.463], [1.005, 6.893, 8.171], [4.42, 4.039, 6.619], [9.868, 6.897, 6.169], [7.676, 9.742, 12.047], [5.828, 7.87, 15.43], [9.535, 0.22, 5.49], [8.294, 2.97, 8.119], [4.249, 7.721, 15.447], [3.404, 3.071, 15.028], [8.001, 0.454, 6.022], [0.483, 0.132, 6.224], [3.167, 1.306, 6.045], [6.786, 10.088, 5.284], [8.024, 4.979, 6.435], [10.35, 4.201, 11.31], [4.092, 3.405, 10.909], [5.47, 4.391, 10.904], [7.524, 7.674, 7.3], [7.779, 2.079, 5.844], [0.487, 0.898, 7.671], [7.255, 9.13, 9.633], [9.342, 3.196, 10.524], [7.997, 10.326, 7.552], [5.934, 3.531, 6.826], [3.774, 6.914, 6.255], [7.987, 2.761, 9.73], [2.533, 3.656, 10.357], [0.995, 9.688, 12.027], [7.532, 3.424, 6.768], [9.626, 5.248, 15.31], [3.947, 5.738, 9.006], [5.308, 9.598, 5.895], [4.627, 8.132, 5.544], [0.841, 7.464, 6.647], [4.285, 0.281, 5.478], [7.492, 1.273, 10.151], [2.247, 5.546, 14.758], [9.599, 10.45, 10.314], [0.43, 9.179, 13.46], [4.343, 5.45, 5.791], [10.394, 6.666, 9.352], [2.121, 4.017, 15.257], [6.726, 3.688, 10.181], [9.727, 4.508, 12.772], [1.374, 3.647, 11.512], [2.634, 5.26, 9.903], [9.708, -0.441, 14.101], [1.712, 0.873, 5.413], [9.836, 3.975, 14.304], [5.747, 4.825, 12.412], [3.487, 2.322, 22.442], [6.279, 7.646, 19.091], [9.678, 1.009, 17.247], [8.688, 7.568, 24.396], [1.172, 7.519, 19.074], [9.984, 2.317, 24.024], [2.073, 7.57, 22.924], [4.736, 2.318, 24.026], [6.208, 9.318, 22.634], [0.75, 0.841, 18.733], [-0.095, 9.298, 18.639], [8.737, 5.817, 22.439], [9.084, 9.337, 20.392], [8.687, 0.57, 24.396], [9.984, 5.817, 24.024], [9.986, 9.317, 24.025], [7.321, 0.568, 22.921], [1.375, 4.151, 18.903], [2.34, 7.581, 20.794], [6.28, 0.503, 19.111], [8.059, 4.148, 20.71], [8.736, 9.316, 22.439], [3.438, 7.571, 24.4], [7.94, 6.15, 16.416], [1.321, 7.476, 16.998], [3.438, 4.074, 24.4], [2.072, 4.071, 22.925], [3.899, 5.787, 20.356], [4.895, 7.599, 20.632], [0.629, 4.068, 24.447], [3.438, 0.571, 24.399], [8.688, 4.069, 24.397], [0.959, 5.82, 22.636], [1.822, 0.486, 16.935], [8.738, 2.318, 22.438], [5.881, 7.567, 24.444], [2.312, 0.503, 20.702], [6.21, 2.317, 22.636], [10.358, 2.777, 19.144], [4.736, 9.317, 24.026], [3.729, 2.229, 20.342], [4.753, 3.953, 20.423], [5.88, 0.567, 24.447], [7.571, 7.54, 20.761], [0.959, 2.318, 22.637], [0.959, 9.32, 22.636], [7.322, 4.068, 22.921], [5.148, 9.322, 18.759], [2.071, 0.569, 22.925], [8.879, 5.97, 20.262], [5.208, 6.015, 18.718], [7.321, 7.568, 22.921], [3.688, 9.318, 20.327], [2.551, 5.863, 18.828], [6.322, 9.351, 14.804], [3.487, 9.319, 22.441], [4.735, 5.817, 24.025], [6.208, 5.817, 22.634], [3.488, 5.821, 22.44], [8.023, 6.404, 18.438], [7.74, 9.34, 18.878], [0.63, 7.568, 24.448], [-0.011, 5.578, 19.102], [4.899, 0.569, 20.625], [8.754, 2.281, 20.291], [2.201, 4.049, 20.752], [10.138, 7.619, 20.523], [0.63, 0.567, 24.448], [8.833, 2.78, 14.616], [5.88, 4.067, 24.446], [2.345, 2.261, 18.794], [10.045, 0.606, 20.396], [1.863, 3.89, 16.862], [7.554, 2.127, 18.714], [10.175, 7.728, 13.238], [6.264, 1.647, 14.919], [4.252, 5.651, 13.766], [0.46, 1.129, 15.174], [2.543, 9.046, 18.688], [4.617, 2.45, 13.268], [7.035, 3.735, 13.695], [0.84, 3.358, 14.483], [7.929, 2.251, 16.526], [9.1, 7.811, 15.834], [0.565, 6.929, 15.152], [4.863, 1.856, 18.423], [5.758, 3.939, 18.078], [8.201, 8.541, 13.647], [4.348, 0.119, 16.013], [6.807, 6.854, 14.597], [3.385, 1.915, 16.887], [7.548, 0.565, 20.794], [2.736, 9.081, 16.482], [8.909, 9.535, 17.099], [6.494, 7.687, 16.902], [3.889, 5.829, 16.834]]}, "run_times": ["melt and quench of 2 cells with the learned potential PET-MAD, 64 runs (168 atoms): 2,308 to 5,326 s each on 4 vCPUs (AMD EPYC, Intel Xeon).", "r²SCAN relaxation, 125 runs (168 atoms): 147 to 1,434 s each on 16 vCPUs (AMD EPYC, Intel Xeon).", "HSE06 single point, 4 runs (168 atoms): 546 to 1,213 s each on 16 vCPUs (AMD EPYC, Intel Xeon)."]}